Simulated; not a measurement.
{"material": "Pca2₁ ZrO₂(100) on Fm-3m ZrN(100)", "what": "A dielectric film's permittivity, and the inverse capacitance of its ideal interface, calculated in r²SCAN+rVV10", "check_against_measurements": "The interface capacitance from this method failed its check against measurements, so it is only an ideal, abrupt interface's and shouldn't be taken for a real device's. On six measured capacitors it did worse than guessing, being about 60 m²/F too low for two of amorphous Al₂O₃, for which sapphire stood in, and from 7 too low to 9 too high for the others. The permittivities were far better than guessing, but also missed the bars that were set beforehand: the static one through a few crystals with soft modes, and the electronic one narrowly.", "cell": {"method": "Both lattices are from r²SCAN+rVV10 in VASP, and the electrode is strained to fit the film. This is the pair's smallest fit, whose faces needn't be those that would grow. The learned potential PET-MAD, with D3's dispersion, relaxed 32 placings and chose the endings and how the two lie. r²SCAN+rVV10 in our DFT code then relaxed the stack to 0.01 eV/Å, within any symmetry that it nearly had, and with the electrode's last 3 Å held where that potential left it. The DFT runs have no spin. It wasn't searched for unstable modes, and nothing tests whether the two would react.", "film": {"bulk_lattice_lengths_A": [5.272, 5.064, 5.085], "atoms": 108, "thickness_between_outer_atoms_A": 23.0, "plane_at_the_interface_before_relaxing": "2 O"}, "electrode": {"bulk_lattice_lengths_A": [4.58, 4.58, 4.58], "atoms": 50, "thickness_between_outer_atoms_A": 9.5, "plane_at_the_interface_before_relaxing": "5 Zr and 5 N", "strain_in_the_plane": "−0.7% and −1.1%"}, "shortest_distance_across": "2.13 Å, from the electrode's Zr to the film's O"}, "definitions": "The permittivity is along the film's normal. For a film of thickness t, 1/C per area is t/(ε ε₀) plus this one interface's inverse capacitance, and a capacitor's other interface adds its own. t counts from where the film would begin if all its atoms had the density of its middle, and each Å by which that plane is moved into the film adds 11.29/ε m²/F. A negative value only means that the film acts thinner than t. The added oxide thickness is the same quantity in Å of SiO₂. The electrode's imperfect screening is included. A small part of that, the Fermi level's rise within its bands, was worked out from its levels outside the program. Here t counts from 1.29 Å above the electrode's highest atom. Our DFT code's own output counts t from the input's dielectric_boundary, midway between the two sides, and lacks that small part, so it prints another value.", "with_relaxed_ions": {"method": "r²SCAN+rVV10, on 4×4 k-points with 0.15 eV of Gaussian smearing. A charged sheet over the film draws in 3×10¹² holes per cm², and the values come from a straight line through the potential's change in the film. The ions relax in its field, at 0 K, with the film free along its normal and in shear but clamped in its plane. Constant forces cancel those that the first relaxation left. Electrons were tried first, with frozen ions, and gave no value.", "program": "Our DFT code (PAW, 500 eV)", "known_error": "The permittivity was a median of 4% from measurements at room temperature, on 39 crystals, but four of the five measured above 30 came out 18 to 110% too high. The inverse capacitance failed its check, and in trials on about 40 stacks a thicker film, a tighter relaxation or an electrode's finer k-mesh moved it by up to 0.8 m²/F, but for one that then fell into another structure.", "warnings": ["Some of these results are doubtful; see the notes after them."], "errors_from_the_lines_bend_and_any_leak_alone": {"permittivity": 0.4, "inverse_capacitance_m2_per_F": 0.1}, "static_permittivity": 21.1, "inverse_interface_capacitance_m2_per_F": -0.3, "added_oxide_thickness_A": -0.1, "notes_on_the_results": {"warnings": ["The gate stack's results may be far off because 0.3% of the carriers leaked into the film. Try fewer carriers or a smaller smearing width. If the film atoms closest to the channel are conducting, move dielectric_boundary past them.", "The gate stack's results may be inaccurate because the permittivity varies by 1.9% near the middle of the film. Use a thicker film of one material."]}}, "with_frozen_ions": {"method": "r²SCAN+rVV10, on 4×4 k-points with 0.15 eV of Gaussian smearing. A charged sheet over the film draws in 3×10¹² holes per cm², and the values come from a straight line through the potential's change in the film. The ions are frozen. Electrons were tried first, with frozen ions, and gave no value.", "program": "Our DFT code (PAW, 500 eV)", "known_error": "The permittivity was 5% too high on average, against 36 measured crystals. This inverse capacitance wasn't compared with measurements. A k-mesh twice as fine moved it by up to 0.3 m²/F on ten electrodes. VASP repeated it within 0.5 on five of the six stacks that had a value in both codes.", "warnings": ["Some of these results are doubtful; see the notes after them."], "errors_from_the_lines_bend_and_any_leak_alone": {"permittivity": 0.04, "inverse_capacitance_m2_per_F": 0.2}, "electronic_permittivity": 4.92, "inverse_interface_capacitance_m2_per_F": -1.9, "added_oxide_thickness_A": -0.7, "notes_on_the_results": {"warnings": ["The gate stack's results may be far off because 0.5% of the carriers leaked into the film. Try fewer carriers or a smaller smearing width. If the film atoms closest to the channel are conducting, move dielectric_boundary past them."]}}, "bulk_crystal": {"method": "The dielectric response of the film's bulk crystal in r²SCAN+rVV10, along the film's normal, at 0 K and in a fixed cell", "program": "our DFT code", "known_error": "Against measurements, the electronic value was 5% too high on average (41 crystals). The static one was a median of 5% off (43), but up to 60% too high where a mode is soft, and over three times too high in rutile.", "pressure_at_this_lattice_GPa": -0.3, "static_permittivity": 21.5, "electronic_permittivity": 4.96}, "structure": {"about": "As relaxed above. The first 108 atoms are the film's.", "cell_in_the_plane_A": [[5.064, 5.085], [-5.064, 5.085]], "symbols": "O O Zr Zr O O O O Zr Zr O O O O Zr Zr O O O O Zr Zr O O O O Zr Zr O O O O Zr Zr O O O O Zr Zr O O O O Zr Zr O O O O Zr Zr O O O O Zr Zr O O O O Zr Zr O O O O Zr Zr O O O O Zr Zr O O O O Zr Zr O O O O Zr Zr O O O O Zr Zr O O O O Zr Zr O O O O Zr Zr O O Zr N Zr N Zr N Zr N Zr N Zr N Zr N Zr N Zr N Zr N Zr N Zr N Zr N Zr N Zr N Zr N Zr N Zr N Zr N Zr N Zr N Zr N Zr N Zr N Zr N", "positions_A": "0.01 8.87 40.30; -2.57 6.18 40.13; 1.21 2.50 39.36; -1.25 4.99 39.21; 2.71 3.45 38.49; 0.08 1.22 38.27; 0.08 3.75 37.70; -2.33 5.92 37.40; -1.23 7.57 36.75; -3.88 5.01 36.49; 2.22 3.30 35.85; -0.17 6.29 35.49; -0.19 8.83 35.12; -2.86 5.81 34.71; 1.16 2.49 34.12; -1.22 5.02 33.82; 2.83 3.24 33.23; 0.14 1.20 32.79; 0.15 3.74 32.51; -2.23 5.77 32.04; -1.21 7.57 31.48; -3.91 5.02 31.17; 2.17 3.21 30.61; -0.21 6.29 30.13; -0.21 8.83 29.89; -2.90 5.75 29.40; 1.16 2.49 28.84; -1.21 5.02 28.52; 2.85 3.20 27.98; 0.16 1.20 27.47; 0.17 3.75 27.26; -2.22 5.74 26.76; -1.21 7.56 26.21; -3.92 5.03 25.89; 2.16 3.19 25.34; -0.20 6.29 24.86; -0.22 8.84 24.61; -2.92 5.75 24.13; 1.17 2.47 23.58; -1.26 5.01 23.27; 2.86 3.23 22.69; 0.17 1.19 22.18; 0.16 3.72 22.06; -2.20 5.73 21.48; -1.13 7.55 20.93; -3.86 4.94 20.50; 2.21 3.32 20.12; 0.19 6.42 19.72; -0.35 8.83 19.38; -2.70 5.86 18.89; 1.47 2.50 18.43; -1.79 4.00 17.93; 3.10 3.42 17.44; -0.25 2.37 17.32; 0.01 3.78 40.30; 2.50 6.18 40.13; 1.21 7.59 39.36; 3.82 4.99 39.21; -2.36 3.45 38.49; 0.08 6.30 38.27; 0.08 8.84 37.70; 2.74 5.92 37.40; -1.23 2.49 36.75; 1.18 5.01 36.49; -2.85 3.30 35.85; -0.17 1.21 35.49; -0.19 3.75 35.12; 2.21 5.81 34.71; 1.17 7.57 34.12; 3.85 5.02 33.82; -2.23 3.24 33.23; 0.14 6.29 32.79; 0.15 8.83 32.51; 2.83 5.77 32.04; -1.21 2.49 31.48; 1.16 5.02 31.17; -2.90 3.21 30.60; -0.21 1.20 30.12; -0.21 3.75 29.89; 2.17 5.75 29.39; 1.16 7.57 28.84; 3.85 5.02 28.52; -2.21 3.20 27.97; 0.16 6.29 27.48; 0.16 8.83 27.26; 2.85 5.74 26.75; -1.20 2.49 26.20; 1.16 5.02 25.88; -2.89 3.21 25.32; -0.21 1.20 24.83; -0.22 3.74 24.64; 2.18 5.73 24.08; 1.16 7.57 23.58; 3.88 5.03 23.21; -2.23 3.18 22.63; 0.13 6.26 22.29; 0.23 8.80 21.97; 2.86 5.79 21.34; -1.14 2.48 20.90; 1.09 4.98 20.76; -2.68 3.32 19.77; -0.09 1.19 19.53; -0.16 3.78 19.42; 2.22 6.47 17.60; 0.30 7.33 17.85; 4.07 5.33 17.72; -3.99 4.18 17.38; -0.67 5.54 17.31; 3.13 3.42 6.21; -2.95 6.47 6.00; -2.94 6.47 8.40; -0.92 5.46 8.37; 3.14 3.42 10.67; -2.94 6.47 10.69; -2.95 6.47 12.99; 3.13 3.41 12.94; 3.09 3.37 15.24; -2.97 6.47 15.31; 0.09 2.41 6.21; 4.14 5.46 6.00; 4.15 5.46 8.40; -3.96 4.44 8.37; 0.09 2.40 10.67; 4.15 5.45 10.73; 4.14 5.45 13.06; 0.10 2.41 12.93; 0.09 2.43 15.21; 4.14 5.41 15.51; -0.92 5.46 6.21; -1.93 3.42 6.00; -1.93 3.42 8.40; 0.09 2.40 8.37; -0.92 5.46 10.67; -1.93 3.42 10.71; -1.93 3.42 13.03; -0.91 5.46 12.92; -0.90 5.47 15.20; -1.93 3.47 15.45; -3.96 4.44 6.21; 0.09 7.49 6.00; 0.09 7.49 8.40; 2.12 6.47 8.37; -3.96 4.43 10.68; 0.10 7.49 10.71; 0.11 7.49 13.03; -3.95 4.44 12.96; -3.92 4.45 15.26; 0.12 7.47 15.42; 2.12 6.47 6.21; 1.10 4.44 6.00; 1.11 4.44 8.40; 3.13 3.42 8.37; 2.12 6.48 10.67; 1.11 4.44 10.69; 1.11 4.44 12.97; 2.11 6.47 12.96; 2.14 6.44 15.28; 1.12 4.42 15.21"}, "run_times": ["structure search with the learned potential PET-MAD and D3 (158 atoms): 313 s on 16 vCPUs (AMD EPYC).", "r²SCAN+rVV10 relaxation of the stack in our DFT code (158 atoms): 373 s on 32 vCPUs (AMD EPYC).", "r²SCAN+rVV10 gating of the stack with frozen ions in our DFT code, 2 runs (158 atoms): 517 to 538 s each on 32 vCPUs (AMD EPYC).", "r²SCAN+rVV10 gating of the stack with relaxed ions in our DFT code (158 atoms): 2,321 s on 60 vCPUs (Intel Xeon).", "r²SCAN+rVV10 dielectric response of the bulk crystal in our DFT code (12 atoms): 41 s on 16 vCPUs (AMD EPYC)."]}